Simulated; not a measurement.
{"formula": "Rb3BiSb2O6", "space_group": "P-3m1", "property": "refractive index and optical absorption", "method": {"name": "r²SCAN by independent particles, moved to HSE06's gap, without excitons, local fields, phonons or spin–orbit coupling", "program": "dft", "known_error": "In our tests on 54 crystals with direct gaps over 1.2 eV, it missed the refractive index measured below the gap by 3% on average, while Abbe numbers were about a quarter too high, and absorption near the edge was often only half the measured."}, "notes": ["Local fields, which are strong in a molecule or a molecular ion, would lower the index most along its bonds, and can halve the birefringence. If p, d or f levels of Bi and Sb form a band edge, spin–orbit coupling mixes them, which can shrink the spread between polarisations.", "The onsets share the error of HSE06's gap. In our tests on 56 compounds of Tl, Pb or Bi, HSE06 without spin–orbit coupling missed the measured gap by 0.5 eV on average, and was usually too wide.", "The remaining notes are on the crystal's structure and ground state.", "The gap in r²SCAN is typically 20 to 30% too narrow, by our tests.", "With spin–orbit coupling a gap in r²SCAN is usually too narrow, so it needn't be nearer the real one than the gap without."], "caution": "Some of these results are doubtful; see the notes after them.", "values": {"refractive_index_at_long_wavelengths": 2.05, "electronic_permittivity": 4.22, "refractive_index_at_589_nm": 2.2, "refractive_index_at_589_nm_by_polarisation": {"across c": 2.26, "along c": 2.08}, "birefringence_at_long_wavelengths": 0.1, "birefringence_at_589_nm": 0.178, "abbe_number": null, "onset_of_direct_absorption_at_1_per_μm_eV": 2.45, "onset_above_band_gap_eV": 0.02, "onset_of_direct_absorption_at_10_per_μm_eV": 3.37, "direct_absorption_at_589_nm_per_μm": 0, "efficiency_of_an_ideal_solar_cell_0.5_μm_thick_by_direct_absorption_percent": 13.2}, "structure": {"cell": {"a": 6.208, "c": 7.503}, "sites": [["Rb", "1a", 0, 0, 0], ["Rb", "2d", "1/3", "2/3", 0.3478], ["Bi", "1b", 0, 0, 0.5], ["Sb", "2d", "1/3", "2/3", 0.8116], ["O", "6i", 0.1743, 0.8257, 0.6896]], "relaxed_in": "r²SCAN", "starting_structure": "a guess, made by putting other elements into another crystal's structure, and relaxing or resizing it with learned potentials"}, "ground_state": {"method": "r²SCAN", "program": "dft", "energy_above_hull_meV_per_atom": 0, "magnetic_order": "none"}, "notes_on_the_results": {"notes": ["Every transition is moved up by 0.50 eV, which makes the least direct gap 2.43 eV, as in HSE06. That is also its band gap.", "The transition across r²SCAN's least direct gap, at A, is allowed: its Kane energy 2|p|²/m is 4.66 eV, as a mean over polarisations (7.0 across c and 0.00 along c). That is summed over the 2 transitions within about 0.03 eV of the lowest.", "Some polarisation reaches 1 per μm at 2.44 eV, and at 3.08 eV all of them do, a spread of 0.64 eV. By axis, it is first reached at 2.44 eV across c and 3.08 eV along c.", "Up to 9 eV, the mean ε₂, smoothed by 0.1 eV, has peaks of 4.0 at 4.3 eV, 4.9 at 5.1 eV and 3.5 at 7.0 eV.", "The mean index rises by 0.1938 from 656 to 486 nm, for an Abbe number of 6.2, which doesn't count, since the crystal absorbs at or near those wavelengths.", "Sunlight (AM1.5G) offers 7.1 mA/cm² above the band gap of 2.43 eV, of which a film 500 nm thick on a mirror, with no reflection at its front, absorbs 6.7. With only the radiative loss of a perfect absorber with that gap, a film's efficiency would be 13.2%.", "Spin–orbit coupling, which is left out, narrows the least direct gap by 0.66 eV, and may move the onsets by as much. The absorption at 589 nm could then be much stronger. A solar cell's efficiency could be far from this one."]}, "run_times": {"this_property": ["HSE06 single point with band energies (12 atoms, 36 k-points, bands at 1 k-point): 8 s on 16 vCPUs (AMD EPYC).", "r²SCAN single point with independent-particle optics (12 atoms, 100 k-points, 102 bands, k·p interpolation between the k-points): 29 s on 4 vCPUs (AMD EPYC).", "r²SCAN single point with independent-particle optics (12 atoms, 100 k-points, 1 k-point for the optics, 20 empty bands): 15 s on 4 vCPUs (Intel Xeon).", "Together these used 5.1 vCPU-minutes."]}}